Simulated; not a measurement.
{"formula": "CaBi2O4", "space_group": "C2/m", "property": "Seebeck coefficient against doping and temperature", "of": {"carriers": "holes"}, "method": {"name": "Boltzmann equation at a constant relaxation time, on HSE06's bands with spin–orbit coupling, as our own script fitted them to its levels and r²SCAN's", "program": "The DFT code and BoltzTraP2 26.3.1", "known_error": "In our only tests with gaps over 1 eV in r²SCAN, on three oxides and TiCoSb, whose gaps reach 2.2 eV, it fell short of all 14 measured coefficients, typically by a third."}, "notes": ["BoltzTraP2 interpolated the bands from 359 k-points that symmetry leaves distinct, and misses further points near the edges by about 1 meV.", "Each mass is that of one parabolic band with as many holes and the same conductivity or Seebeck coefficient.", "The values without an axis are for grains of all orientations side by side. In so low a symmetry the axes are the conductivity's principal ones, which are found anew at each doping and temperature.", "While one sign of carrier conducts, the coefficient depends on how the relaxation time changes with energy, and not on its length. The second set of values has scattering in proportion to the density of states, which in doped crystals missed measurements by more, nearly always falling short, and sometimes had the wrong sign.", "Doping only moves the Fermi level in the static crystal's bands, which is crude at 10²¹ per cm³. Phonon drag and polarons are left out, and whether the crystal can be so doped or so heated isn't calculated."], "caution": "Some of these results are doubtful; see the notes after them.", "values": {"net_doping_per_cm3": [1e+18, 1e+19, 1e+20, 1e+21], "seebeck_coefficient_microvolt_per_K": {"300 K": [700, 502, 305, 120], "600 K": [779, 580, 383, 192], "900 K": [824, 625, 427, 232]}, "seebeck_coefficient_with_scattering_by_density_of_states_microvolt_per_K": {"300 K": [665, 467, 270, 85], "600 K": [742, 543, 346, 158], "900 K": [798, 600, 402, 213]}, "seebeck_coefficient_by_axis_microvolt_per_K": {"best conducting": {"300 K": [692, 494, 297, 113], "600 K": [770, 571, 374, 186], "900 K": [823, 624, 427, 235]}, "second": {"300 K": [710, 511, 314, 135], "600 K": [798, 600, 402, 211], "900 K": [838, 640, 442, 245]}, "third": {"300 K": [715, 517, 318, 124], "600 K": [779, 581, 382, 180], "900 K": [804, 605, 406, 202]}}, "conductivity_over_relaxation_time_1e18_per_ohm_m_s": {"300 K": [0.0093, 0.093, 0.93, 8.8], "600 K": [0.0082, 0.082, 0.82, 7.7], "900 K": [0.0073, 0.073, 0.73, 7.0]}, "conductivity_over_relaxation_time_by_axis_1e18_per_ohm_m_s": {"best conducting": {"300 K": [0.017, 0.17, 1.7, 15], "600 K": [0.014, 0.14, 1.4, 13], "900 K": [0.012, 0.12, 1.2, 11]}, "second": {"300 K": [0.0064, 0.064, 0.64, 6.4], "600 K": [0.0064, 0.064, 0.64, 6.3], "900 K": [0.0062, 0.062, 0.62, 6.1]}, "third": {"300 K": [0.0049, 0.049, 0.49, 5.0], "600 K": [0.0046, 0.046, 0.46, 4.3], "900 K": [0.004, 0.04, 0.39, 3.6]}}, "fermi_level_below_the_valence_band_top_eV": {"300 K": [-0.15, -0.09, -0.03, 0.06], "600 K": [-0.35, -0.23, -0.11, 0.02], "900 K": [-0.58, -0.4, -0.22, -0.02]}, "conductivity_mass_in_electron_masses": {"300 K": [3.0, 3.0, 3.0, 3.2], "600 K": [3.4, 3.4, 3.5, 3.6], "900 K": [3.8, 3.8, 3.9, 4.0]}, "seebeck_mass_in_electron_masses": {"300 K": [5.0, 5.0, 4.9, 4.5], "600 K": [4.6, 4.6, 4.5, 4.5], "900 K": [4.3, 4.3, 4.3, 4.2]}, "highest_power_factor_over_relaxation_time_1e10_W_per_m_K2_s": {"300 K": 14, "600 K": 28, "900 K": 38}, "doping_at_that_power_factor_per_cm3": {"300 K": 6e+20, "600 K": 1e+21, "900 K": 1e+21}, "seebeck_coefficient_at_that_power_factor_microvolt_per_K": {"300 K": 157, "600 K": 192, "900 K": 232}, "gap_of_these_bands_eV": 2.84}, "structure": {"cell": {"a": 11.241, "b": 3.519, "c": 6.653, "beta": 112.82}, "sites": [["Ca", "2a", 0, 0, 0], ["Bi", "4i", 0.2131, 0, 0.7294], ["O", "4i", 0.1831, 0, 0.3236], ["O", "4i", 0.368, 0, 0.0434]], "relaxed_in": "r²SCAN", "starting_structure": "a calculated one from the Alexandria database"}, "ground_state": {"method": "r²SCAN", "program": "dft", "energy_above_hull_meV_per_atom": 27, "magnetic_order": "none"}, "notes_on_the_results": {"notes": ["The bands are r²SCAN's, corrected by a fit to HSE06's own levels at 65 k-points. Near the edges the fit misses a point that is left out of it by about 3 meV, on average.", "The bands have a gap of 2.84 eV, against a gap of 2.17 eV in r²SCAN with spin–orbit coupling.", "Within 0.3 eV of their top, the valence bands have maxima at Γ (one valley) and at the zone-boundary point k = (1, 0, −0.5) (one valley, 0.23 eV lower). Here k is in the reciprocal axes of the conventional cell. Valleys with a barrier of under 15 meV between them count as one.", "The highest power factor is sought among the dopings of 10¹⁷ to 10²¹ per cm³ that give the coefficient the carriers' own sign, and leave the Fermi level within 0.5 eV of the gap. At 600 and 900 K it is still rising at one of those limits.", "The remaining notes are on the crystal's structure and ground state.", "The crystal lies 27 meV per atom above another structure of this formula, one from the Materials Project in space group C2/c.", "Without spin–orbit coupling, a wide gap in r²SCAN of an oxide of Bi is typically within about 10% of the measured edge of absorption."]}, "run_times": {"this_property": ["r²SCAN+SOC single point with band energies, 6 runs (7 atoms, 80 k-points): from 8 s (bands at 33 k-points) to 22 s (bands at 124 k-points) on 16 vCPUs (AMD EPYC), summing to 77 s.", "r²SCAN+SOC single point with band energies (7 atoms, 80 k-points, bands at 6 k-points): 9 s on 4 vCPUs (AMD EPYC).", "Gaussian-process model of a hybrid's correction to the bands, 3 runs: 1 to 2 s each on 4 vCPUs (AMD EPYC), summing to 4 s.", "HSE06+SOC single point with band energies, 2 runs (7 atoms, 48 k-points, light settings): 43 s (bands at 20 k-points) and 49 s (bands at 27 k-points) on 16 vCPUs (AMD EPYC).", "BoltzTraP2, band interpolation and Boltzmann transport (7 atoms, 4 bands, 359 irreducible k-points): 10 s on 4 vCPUs (AMD EPYC).", "BoltzTraP2, band interpolation and search for valleys (7 atoms, 4 bands, 359 irreducible k-points): 8 s on 4 vCPUs (AMD EPYC).", "Together these used 47 vCPU-minutes."]}}